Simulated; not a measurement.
{"material": "amorphous Ge₁₄S₅₀Se₃₆", "nominal_atomic_percent": {"Ge": 14.0, "S": 50.0, "Se": 36.0}, "how_its_cells_were_made": "A learned potential (a NEP) cooled 6 melts of about 100 atoms (starting temperature 1200 K) at 0.7 K/ps, under 0.3 GPa, and another, PET-MAD, annealed them. VASP, in r²SCAN+rVV10 without spin, then relaxed each glass's atoms and volume at 0 K. The melts were cooled under a load, which was chosen to bring six trial glasses near their measured densities. So fast a quench leaves more disorder than a real glass has, and the composition may really crystallise or unmix.", "cell": "Number 4 of 6. One cell's values scatter about the glass's.", "atoms_in_the_cell": {"Ge": 14, "S": 50, "Se": 36}, "structure": {"method": "A learned potential's quench, last relaxed in r²SCAN+rVV10 by our DFT code.", "cubic_cell_side_angstrom": 14.179, "positions_angstrom": {"Ge": [[2.04, 2.8, 10.93], [11.48, 5.86, 13.58], [4.76, 12.06, 7.69], [12.71, 10.47, 13.31], [12.77, 12.65, 10.22], [13.02, 3.41, 12.08], [7.77, 13.19, 6.27], [1.52, 6.51, 7.05], [8.12, 2.82, 9.58], [3.84, 0.45, 2.78], [7.39, 11.27, 9.27], [0.52, 14.06, 2.96], [0.97, 5.24, 3.88], [1.7, 11.04, 9.17]], "S": [[13.76, 5.67, 7.87], [5.39, 4.92, 3.43], [3.35, 12.72, 3.87], [5.4, 1.57, 3.94], [6.05, 10.25, 7.82], [8.44, 13.06, 8.41], [6.77, 7.43, 12.41], [8.36, 11.38, 5.1], [9.2, 6.85, 5.72], [9.72, 5.9, 3.96], [13.17, 7.05, 0.39], [14.05, 13.54, 13.73], [1.99, 4.47, 12.44], [11.01, 10.88, 0.53], [9.47, 9.1, 3.21], [12.27, 5.46, 11.54], [8.46, 13.16, 0.98], [11.26, 8.42, 2.85], [5.55, 13.38, 6.06], [5.0, 8.11, 13.15], [11.24, 2.47, 13.06], [14.05, 7.15, 4.25], [6.78, 2.19, 7.85], [3.13, 6.81, 8.6], [0.02, 9.69, 8.58], [6.52, 8.68, 2.23], [6.52, 5.69, 7.24], [8.71, 0.93, 5.47], [12.15, 3.84, 5.05], [9.06, 0.78, 1.82], [6.0, 11.99, 10.87], [10.26, 3.95, 4.28], [11.17, 3.86, 0.44], [8.7, 9.81, 10.26], [2.13, 5.01, 1.96], [0.38, 11.57, 13.92], [13.5, 10.97, 7.13], [13.52, 8.36, 13.02], [1.05, 0.9, 7.68], [1.93, 1.58, 2.7], [11.64, 7.91, 9.03], [0.3, 1.78, 5.98], [4.82, 13.2, 9.66], [12.31, 7.04, 7.31], [10.35, 11.28, 5.56], [11.95, 10.85, 11.27], [13.47, 3.77, 3.42], [7.11, 6.86, 5.69], [9.83, 7.31, 14.06], [1.74, 12.17, 2.68]], "Se": [[7.91, 6.22, 13.92], [11.42, 11.87, 3.63], [2.4, 4.76, 5.71], [7.2, 4.8, 10.51], [9.91, 6.73, 9.83], [13.98, 2.47, 10.15], [5.1, 10.26, 13.72], [12.84, 10.1, 3.39], [5.89, 3.68, 12.19], [2.8, 0.86, 12.08], [4.79, 0.09, 0.61], [10.07, 0.48, 3.79], [2.56, 11.65, 7.01], [3.88, 2.04, 13.87], [0.94, 12.99, 10.35], [7.85, 1.0, 11.12], [13.49, 0.04, 5.02], [7.61, 2.37, 13.01], [7.3, 3.71, 6.37], [12.93, 14.16, 1.37], [4.97, 10.18, 1.92], [2.07, 7.72, 10.33], [11.2, 0.17, 10.75], [10.39, 3.31, 8.95], [3.12, 9.78, 10.6], [9.83, 12.48, 13.58], [3.29, 3.39, 8.98], [6.12, 3.06, 2.47], [8.29, 9.64, 1.29], [8.12, 8.0, 9.03], [3.21, 1.3, 7.87], [11.03, 1.11, 8.53], [0.5, 3.5, 13.76], [11.84, 12.11, 8.11], [4.06, 6.06, 2.12], [1.24, 8.32, 5.53]]}}, "density": {"method": "The volume that VASP's r²SCAN+rVV10 gave after the learned potential's quench.", "known_error": "It was about 4% under the measured density in 32 chalcogenide glasses and films.", "g_per_cm3": 3.18}, "thermal_conductivity": {"method": "Calculated by the harmonic theory of Allen and Feldman, in r²SCAN+rVV10 without spin, by our plane-wave PAW DFT code. That relaxed the cell's atoms again at its volume, to 0.003 eV/Å, and found its force constants by perturbation theory, at 300 eV and Γ. They were interpolated to 4×4×4 wavevectors, with the long-ranged forces of the Born charges. A mode's diffusivity sums its couplings to the others by the heat flux, and we gave that sum's delta function a Gaussian's standard deviation of 0.51 meV, which is four spacings of the lower half of the modes. The modes have Bose–Einstein statistics, and the structure is frozen at every temperature. Anharmonicity, the long free paths of sound waves, any electrons' heat and a film's interfaces are left out.", "known_error": "It usually reads low, and it failed its check on changes. For about 35 chalcogenide glasses and films at room temperature, it gave a median of about 0.75 of the measured value, and 0.6 to 1.15 for eight in ten. Most bulk selenides read about 0.7, as did Ge₂Sb₂Te₅, the best-measured film, while one laboratory's films and two Te-rich glasses mostly read high. It followed the changes among bulk Ge–Ga–Se glasses, but among like tellurides it did worse than assuming none. Other temperatures are unchecked, and many such glasses soften or crystallise below 600 K.", "at_300_k_w_per_m_k": 0.128, "along_x_y_and_z_at_300_k_w_per_m_k": [0.125, 0.134, 0.125], "by_temperature_w_per_m_k": {"100 K": 0.115, "150 K": 0.122, "200 K": 0.126, "250 K": 0.127, "300 K": 0.128, "400 K": 0.129, "500 K": 0.13, "600 K": 0.13}}, "dielectric_response": {"method": "Perturbation theory in r²SCAN+rVV10 by our DFT code, on one shifted k-point, with the ions' part from the harmonic modes at Γ. One soft mode can dominate that part in a cell.", "known_error": "These weren't checked against measurements, and defect levels in a quenched cell's gap can inflate them. In 99 chalcogenide cells the electronic constant was a median 6% above that of a method in VASP, and the static one 9%.", "electronic_dielectric_constant": 5.56, "static_dielectric_constant": 6.68, "mean_born_charges_e": {"Ge": 2.39, "S": -0.52, "Se": -0.21}}, "run_times": ["r²SCAN+rVV10 relaxation, perturbation theory with a field and Allen–Feldman sums in our DFT code (100 atoms): 810 s on 16 vCPUs (AMD EPYC)."]}